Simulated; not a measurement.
{"formula": "BaAcPSe", "space_group": "R3m", "property": "band gap", "method": {"name": "HSE06, without phonons or spin–orbit coupling, but for the values that name the coupling", "program": "dft", "known_error": "In our tests on 150 semiconductors to which it gave 1 to 4 eV, HSE06 missed the measured gap by 0.3 eV on average, and was up to about 1 eV too narrow in ionic ones."}, "notes": ["The change that spin–orbit coupling makes to the gap is from HSE06 made self-consistent with it.", "In our tests on 16 gaps under 4 eV, HSE06 with the coupling was 0.2 eV narrower than measured on average, and it can be 1 eV narrower in an ionic crystal.", "Coordinates of k are in the reciprocal axes of the conventional cell."], "values": {"band_gap_eV": 1.59, "gap_type": "indirect", "valence_top_at": "Γ", "conduction_bottom_at": "zone-boundary point k = (0, 0.5, 1)", "least_direct_gap_eV": 1.65, "least_direct_gap_at": "zone-boundary point k = (0, 0.5, 1)", "band_gap_with_spin_orbit_eV": 1.51, "least_direct_gap_with_spin_orbit_eV": 1.57}, "structure": {"cell": {"a": 4.537, "c": 22.641}, "sites": [["Ba", "3a", 0, 0, 0], ["Ac", "3a", 0, 0, 0.4907], ["P", "3a", 0, 0, 0.754], ["Se", "3a", 0, 0, 0.2421]], "relaxed_in": "r²SCAN+rVV10", "starting_structure": "a calculated one from the Alexandria database"}, "ground_state": {"method": "r²SCAN+rVV10", "program": "dft", "energy_above_hull_meV_per_atom": 65, "band_gap_eV": 1.23, "band_gap_with_spin_orbit_eV": 1.17, "magnetic_order": "none"}, "run_times": {"this_property": ["HSE06 single point with band energies (4 atoms, 108 k-points, bands at 2 k-points): 27 s on 16 vCPUs (Intel Xeon).", "HSE06 single point (4 atoms, 32 k-points): 8 s on 16 vCPUs (Intel Xeon).", "HSE06+SOC single point (4 atoms, 32 k-points): 69 s on 16 vCPUs (AMD EPYC).", "Together these used 28 vCPU-minutes."]}}